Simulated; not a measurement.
{"formula": "Sr4SnP", "space_group": "P4/mmm", "property": "plasma frequency and Fermi velocity", "method": {"name": "r²SCAN", "program": "The DFT code and BoltzTraP2 26.3.1", "known_error": "In our tests on 28 metals, its plasma frequencies missed the measured ones by 13% in the median and were mostly too high, most of all in the magnets Fe and FeSn, at 1.7 and 2.6 times the measured."}, "notes": ["BoltzTraP2 interpolated the bands from 230 irreducible k-points. The sums over the Fermi surface are at 300 K, without spin–orbit coupling. The plasma frequency is Drude's, unscreened. All electrons are taken to have one mean free path λ, which isn't calculated. Correlations that make electrons heavier are left out.", "These are the figures of the magnetic order that is given, and can change much with that order."], "caution": "Some of these results are doubtful; see the notes after them.", "values": {"plasma_frequency_eV": 1.06, "rms_fermi_velocity_1e5_m_per_s": 2.88, "resistivity_times_mean_free_path_1e-16_ohm_m2": 130, "lowest_plasma_frequency_eV": 1.01, "highest_plasma_frequency_eV": 1.08, "resistivity_times_mean_free_path_along_best_axis_1e-16_ohm_m2": 125, "resistivity_times_mean_free_path_along_worst_axis_1e-16_ohm_m2": 143}, "structure": {"cell": {"a": 5.389, "c": 7.665}, "sites": [["Sr", "4i", 0, 0.5, 0.2656], ["Sn", "1a", 0, 0, 0], ["P", "1d", 0.5, 0.5, 0.5]], "relaxed_in": "r²SCAN", "starting_structure": "a calculated one from the Alexandria database"}, "ground_state": {"method": "r²SCAN", "program": "dft", "energy_above_hull_meV_per_atom": 54, "magnetic_order": "antiferromagnetic"}, "notes_on_the_results": {"notes": ["The plasma frequency is 1.08 eV in the ab plane and 1.01 along c, with a root mean square of 1.06. On their own k-mesh, these sums have 0.19 states per eV and atom at the Fermi level.", "The resistivity times λ is 125 × 10⁻¹⁶ Ω m² in the ab plane and 143 along c, with a harmonic mean of 130.", "In this method it has few carriers, whose number rests on a slight overlap of the bands, so these figures are only rough.", "The remaining notes are on the crystal's structure and ground state.", "Each spin is spread over several atoms or lies between them. The spin density's absolute value adds up to 0.59 μB per formula unit, and the moments within atomic spheres, without their signs, to 0.04. The state that counts as parallel spins has a net moment of 0.69 μB per formula unit. DFT often gives a metal weak moments that the real one lacks, so this one's may not be real."]}, "run_times": {"this_property": ["r²SCAN single point with band energies, 2 runs (12 atoms, 250 k-points, spin-polarised): 2.2 min (bands at 42 k-points) and 4.2 min (bands at 88 k-points) on 4 vCPUs (Intel Xeon).", "r²SCAN single point with band energies, 3 runs (12 atoms, 250 k-points, spin-polarised): from 42 s (bands at 230 k-points) to 4.5 min (bands at 320 k-points) on 16 vCPUs (Intel Xeon), summing to 6.7 min.", "BoltzTraP2, band interpolation and Boltzmann transport, 3 runs (12 atoms, 8 bands): from 2 s (42 irreducible k-points) to 3 s (230 irreducible k-points) on 4 vCPUs (AMD EPYC), summing to 7 s.", "Together these used 2.2 vCPU-hours."]}}